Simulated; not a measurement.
{"defect": "N in place of O", "place": "10.0 Å from the electrode's outer plane at interface 1, in the monoclinic ZrO₂", "stack": "monoclinic ZrO₂(010) between TiN(001) electrodes with 5.5 more O per nm²", "series": ["N in place of O, in a stack of monoclinic ZrO₂(010) between TiN(001) electrodes with 5.5 more O per nm², by its depth", "Impurities in place of O in the middle of the oxide, in a stack of monoclinic ZrO₂(010) between TiN(001) electrodes with 5.5 more O per nm², by the element", "N in place of O in the middle of the oxide, for monoclinic ZrO₂ between electrodes, by the electrode"], "model": "The clean cell has 300 atoms and an area of 108 Å², with sides of 10.7 and 10.8 Å. It repeats the electrode and the oxide with no vacuum, so it's a shorted capacitor with two interfaces, whose outer planes of metal are 22.0 Å apart. The electrode is 5 atomic planes of rock-salt TiN(001). It's strained by +3.3% and −2.3% in the plane, to fit the oxide, which has r²SCAN's lattice. The oxide has 6 O atoms beyond its formula for each interface. From interface 1 to 2, its planes of 8 cations have 14, 16, 16, 16, 16, 16, 16 and 14 O atoms before, between and after them. The learned potential PET-MAD annealed its faces from 2200 K, with springs that kept the electrode whole and the layers from mixing. r²SCAN took the lowest of 3 such stacks, tried 14 local disturbances on it (none of the last round lowered it by over 0.06 eV), and relaxed its atoms and period. It is one model, and a real interface has many structures.", "method": "Plane-wave PAW DFT, with waves that fade out about a cutoff of 510 eV and end at 561, a shifted 2×2×1 k-mesh and 0.2 eV of Gaussian smearing, extrapolated to none. The meta-GGA r²SCAN and the screened hybrid HSE06 each relaxed all the atoms, and the meta-GGA LAK is a single point on r²SCAN's structures. Each functional's last run had a search for lower electronic states, and a free spin unless a note says otherwise. A hybrid gives the oxide the widest gap of these, and is the least suited to the metal. The learned potential PET-MAD relaxed 12 starts at this site. r²SCAN relaxed 2 of the resulting forms, and then the lowest with its ions moved as for a higher and a lower charge. HSE06 began from r²SCAN's lowest, from any near rival of another charge, and with those moves if a level lay near the Fermi level. Before r²SCAN's lowest form was chosen, another learned potential relaxed 64 distortions of the best so far, which gave no new form to try. The lattice is the clean stack's. Every formation energy includes r²SCAN's step to a 4×4×1 mesh, which is −0.04 eV. The oxide's band edges are its bulk's in the same functional, lined up by the potential at its inner atoms. The cell is neutral, so any charge on the defect comes from the electrodes, whose Fermi level sets it. Every value is for this cell's 9.2 × 10¹³ defects per cm², with no correction to a lone defect. Inside the oxide that density favours smaller charges, lowers a positive defect's levels and raises a negative one's. No value has vibrations or temperature.", "known_errors": "Against 10 measured barriers for electrons, in stacks with stoichiometric interfaces, HSE06 was 1.34 eV off on average (42% of their size), mostly too low. That failed our check, as it did no better between like cases than predicting no change. Against 8 measured barriers for electrons, in stacks with oxidised interfaces, HSE06 was 0.80 eV off on average (25% of their size), mostly too low. That failed our check, as it did no better between like cases than predicting no change. A defect's shift of the barrier had the measured sign in 9 of 9 cases in HSE06, as a median over sites, though 7 of those medians were under 0.1 eV. No formation energy or size of a shift was checked. Where this model's barriers differ from a real gate's, a defect inside the oxide can take another charge there, and its energy differs by about its charge times that. In r²SCAN, doubling the cell's area (at one k-point) lowered the formation energies of charged defects inside the oxide by 0.07 to 0.21 eV in HfO₂ (four cases, averaging 3.5% of their mean size) and by 0.4 to 0.5 eV in SiO₂ (three, 23%). It moved two in amorphous Al₂O₃ by −0.1 and +0.7 eV, the second of which had rebuilt the small cell's glass, and two at an interface by up to 0.06 eV. A harder search, from other random starts, agreed within 0.02 eV in 22 of 23 sampled cases, and lowered one O vacancy in a glass by 1.4 eV (23%). Both used only PET-MAD. Further starts from another learned potential lowered 5 of 50 cases by over 0.1 eV, by a median of 0.4 eV (19%) and up to 4.8, and the method says whether this case had those. No search annealed, so a lower form can still be missed, above all in a glass.", "conventions": "A formation energy exchanges atoms with N₂ molecules and O₂ molecules. Edges and peaks count from the Fermi level, and the near atoms' places from the defect, with z rising through the oxide from interface 1 to 2. The barrier runs from the Fermi level to the oxide's conduction edge, and HSE06's is for its own relaxed stack. The bands' shift fades towards a far electrode because the two are shorted. A peak is one in the density of Kohn–Sham states on the oxide's atoms near the defect, between −5 and +2.8 eV, and isn't a charge transition level. An orbital of both spins that lay wholly on those atoms would count as two states. The defect's charge state counts from the clean site, and is inferred from the count of electrons, the spin and the electrode's gain of Bader electrons, where those agree. Other charge states are given if they were found within 0.7 eV in r²SCAN, or 0.35 in HSE06. The electrode's gain is a tenth to four fifths of the charge, since the oxide's polarisation offsets part of it, and its outer layer can take part.", "the_site_in_the_clean_stack_in_r²SCAN": [{"atom": "O199", "bonds_angstrom": ["Zr 2.04", "Zr 2.07", "Zr 2.16"], "bader_charge": -1.32}], "formation_energy_eV": {"HSE06": 4.05, "LAK": 4.18, "r²SCAN": 4.16}, "inferred_charge_state": {"HSE06": "−1", "LAK": "−1", "r²SCAN": "−1"}, "electron_barrier_of_the_clean_interface_eV": {"HSE06": 1.65, "LAK": 1.42, "r²SCAN": 1.39}, "agreement_of_the_functionals": {"formation_energy": "the same sign in all, with a spread of 0.13 eV, or 3% of its mean size"}, "relaxed_structure": {"HSE06": {"bonds_angstrom": {"N301": {"Zr183": 1.98, "Zr207": 2.02, "Zr203": 2.08}}, "largest_move_of_a_host_atom_angstrom": {"within 5 Å": 0.09, "beyond": 0.04}, "near_atoms_angstrom": {"N301": [0.0, 0.0, 0.0], "Zr183": [-0.94, 1.06, -1.39], "Zr207": [-0.07, -1.66, 1.14], "Zr203": [1.67, 1.03, 0.69], "O189": [0.49, 2.53, -0.37], "O211": [1.67, -0.65, 1.9], "O188": [2.73, -0.01, -0.73], "O187": [-2.73, 0.01, -0.78], "O223": [-1.01, -0.66, 2.68], "O175": [-1.09, -0.59, -2.7], "O195": [-1.35, -2.63, -0.33], "O192": [1.34, -2.65, -0.41], "O219": [0.31, 2.0, 2.33], "O193": [-2.19, 2.47, -0.32], "O171": [0.33, 1.96, -2.94], "Zr180": [2.59, -1.71, -1.88], "Zr205": [-0.9, 3.36, 1.17]}}, "r²SCAN": {"bonds_angstrom": {"N301": {"Zr183": 1.99, "Zr207": 2.02, "Zr203": 2.09}}, "largest_move_of_a_host_atom_angstrom": {"within 5 Å": 0.09, "beyond": 0.04}}}, "other_minima_without_the_electronic_search": {"r²SCAN": [{"eV_higher": 3.79, "bonded_to": "two Zr and one O"}]}, "electrons": {"HSE06": {"oxide_edges_nearest_the_defect_in_the_clean_stack_eV": {"valence": -3.52, "conduction": 1.68}, "those_edges_as_the_layer_of_defects_shifts_them_eV": {"valence": -3.23, "conduction": 1.97}, "peaks_that_it_adds_in_that_gap": [{"eV": -2.5, "state": "filled", "states_on_the_near_atoms": 2.5, "mostly_on": ["N301"]}], "bader_electrons_gained_by_the_electrode": -0.37, "bader_charges": {"N301": -1.64, "Zr183": 2.63, "Zr207": 2.65, "Zr203": 2.66}, "their_changes_from_the_clean_stack": {"Zr183": -0.1, "Zr207": -0.08, "Zr203": -0.07}, "spin_on_the_near_atoms_muB": 0.0, "shift_of_the_oxide's_bands_eV_by_distance_from_that_interface": {"4 Å": 0.13, "7 Å": 0.25, "12 Å": 0.29, "15 Å": 0.2, "18 Å": 0.09}}, "LAK": {"oxide_edges_nearest_the_defect_in_the_clean_stack_eV": {"valence": -2.81, "conduction": 1.48}, "those_edges_as_the_layer_of_defects_shifts_them_eV": {"valence": -2.51, "conduction": 1.77}, "peaks_that_it_adds_in_that_gap": [{"eV": -1.97, "state": "filled", "states_on_the_near_atoms": 3.5, "mostly_on": ["N301"]}], "bader_electrons_gained_by_the_electrode": -0.35, "bader_charges": {"N301": -1.64, "Zr183": 2.62, "Zr207": 2.65, "Zr203": 2.66}, "their_changes_from_the_clean_stack": {"Zr183": -0.1, "Zr207": -0.08, "Zr203": -0.06}, "spin_on_the_near_atoms_muB": 0.0, "shift_of_the_oxide's_bands_eV_by_distance_from_that_interface": {"4 Å": 0.14, "7 Å": 0.25, "12 Å": 0.29, "15 Å": 0.22, "18 Å": 0.11}}, "r²SCAN": {"oxide_edges_nearest_the_defect_in_the_clean_stack_eV": {"valence": -2.71, "conduction": 1.45}, "those_edges_as_the_layer_of_defects_shifts_them_eV": {"valence": -2.41, "conduction": 1.75}, "peaks_that_it_adds_in_that_gap": [{"eV": -1.87, "state": "filled", "states_on_the_near_atoms": 3.5, "mostly_on": ["N301"]}], "bader_electrons_gained_by_the_electrode": -0.34, "bader_charges": {"N301": -1.61, "Zr183": 2.58, "Zr207": 2.61, "Zr203": 2.62}, "their_changes_from_the_clean_stack": {"Zr183": -0.1, "Zr207": -0.08, "Zr203": -0.06}, "spin_on_the_near_atoms_muB": 0.0, "shift_of_the_oxide's_bands_eV_by_distance_from_that_interface": {"4 Å": 0.14, "7 Å": 0.25, "12 Å": 0.29, "15 Å": 0.22, "18 Å": 0.11}}}, "run_times": ["search of the defect's forms with the learned potential PET-MAD (300 atoms): 147 s on 16 vCPUs (AMD EPYC).", "relaxation with r²SCAN (300 atoms): 106 s on 16 vCPUs (AMD EPYC).", "single point with r²SCAN, 3 runs (300 atoms): 220 to 3,739 s each on 32 vCPUs (AMD EPYC, Intel Xeon).", "relaxation with r²SCAN, 4 runs (300 atoms): 250 to 1,831 s each on 32 vCPUs (AMD EPYC, Intel Xeon).", "relaxations with a learned potential, and not DFT (300 atoms): 11 s on one shared H100.", "single point with r²SCAN (300 atoms): 19 s on one H100.", "single point with HSE06 (300 atoms): 459 s on one H200.", "relaxation with HSE06 (300 atoms): 44 s on one H200.", "single point with HSE06, 2 runs (300 atoms): 235 to 248 s each on one H100.", "relaxation with HSE06 (300 atoms): 58 s on one H100.", "single point with LAK (300 atoms): 577 s on 32 vCPUs (AMD EPYC).", "single point with LAK (300 atoms): 50 s on one H100."]}